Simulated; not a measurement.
{"formula": "C12H12N6O4", "space_group": "P-1", "property": "Bader charges", "method": {"name": "r²SCAN+rVV10, with Bader's analysis of the density", "program": "our DFT code", "known_error": "In our tests on over 100 crystals, our DFT code's and VASP's mean charges of an element differed by 0.01 e in the median, and by about 0.3 e at most, in perchlorates, where our DFT code's match a calculation with all the electrons."}, "notes": ["Sites are numbered by element in the order of the structure's list, and are given only where an element's atoms differ by 0.05 e or more.", "A Bader charge is not an oxidation state: in a salt it's usually smaller, and in an alloy it also counts how the atoms share the space.", "Our own script averages the atoms' charges, and gives any maximum of the density on a bond between two like atoms of a non-metal or metalloid to those atoms.", "The remaining notes are on the crystal's structure and ground state.", "In a crystal of molecules, the gap in r²SCAN+rVV10 was typically 35 to 45% narrower than by G₀W₀ in our tests."], "caution": "The crystal's structure or ground state is in some doubt; see the notes after the results.", "structure": {"cell": {"a": 4.965, "b": 5.474, "c": 12.131, "alpha": 86.59, "beta": 85.3, "gamma": 84.06}, "sites": [["C", "2i", 0.0387, 0.1645, 0.0795], ["C", "2i", 0.1577, 0.7747, 0.9948], ["C", "2i", 0.1966, 0.9382, 0.0748], ["C", "2i", 0.3301, 0.8047, 0.6383], ["C", "2i", 0.3644, 0.0303, 0.6984], ["C", "2i", 0.4054, 0.8611, 0.154], ["H", "2i", 0.0703, 0.2927, 0.1408], ["H", "2i", 0.1663, 0.8508, 0.5836], ["H", "2i", 0.1752, 0.0937, 0.7445], ["H", "2i", 0.2825, 0.6009, 0.9906], ["H", "2i", 0.2812, 0.6522, 0.6962], ["H", "2i", 0.4246, 0.1778, 0.6403], ["O", "2i", 0.428, 0.0336, 0.2259], ["O", "2i", 0.4587, 0.3366, 0.845], ["N", "2i", 0.121, 0.6083, 0.3837], ["N", "2i", 0.2749, 0.4452, 0.402], ["N", "2i", 0.4225, 0.2677, 0.4338]], "relaxed_in": "r²SCAN+rVV10", "starting_structure": "a measured one from the Crystallography Open Database"}, "values": {"mean_charges_e": {"C": 0.39, "H": 0.09, "O": -1.19, "N": -0.16}, "charges_of_unlike_sites_e": {"C1": -0.02, "C2": -0.01, "C3": -0.03, "C4": 0.34, "C5": 0.45, "C6": 1.63, "O1": -1.15, "O2": -1.23, "N1": 0.05, "N2": -0.18, "N3": -0.36}, "mean_basin_volumes_Å3": {"C": 8.6, "H": 6.1, "O": 16.2, "N": 14.0}}, "ground_state": {"method": "r²SCAN+rVV10", "program": "our DFT code", "energy_above_hull_meV_per_atom": 345, "magnetic_order": "none"}, "notes_on_the_results": {"notes": ["The remaining notes are on the crystal's structure and ground state.", "Its volume ends 9% smaller and its cell's a ends 6% shorter than in the measured structure from which it began. The calculation leaves out thermal and zero-point expansion."]}, "run_times": {"this_property": ["Our DFT code, r²SCAN+rVV10 single point with Bader charges (34 atoms, 128 k-points): 18 s on 16 vCPUs (AMD EPYC)."]}}